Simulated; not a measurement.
{"formula": "BaSr2Zn3", "space_group": "P4/mmm", "property": "Bader charges", "method": {"name": "r²SCAN, with Bader's analysis of the density", "program": "our DFT code", "known_error": "In our tests on over 100 crystals, our DFT code's and VASP's mean charges of an element differed by 0.01 e in the median, and by about 0.3 e at most, in perchlorates, where our DFT code's match a calculation with all the electrons."}, "notes": ["Sites are numbered by element in the order of the structure's list, and are given only where an element's atoms differ by 0.05 e or more.", "A Bader charge is not an oxidation state: in a salt it's usually smaller, and in an alloy it also counts how the atoms share the space.", "Our own script averages the atoms' charges, and gives any maximum of the density on a bond between two like atoms of a non-metal or metalloid to those atoms.", "Electrons between the atoms, as in an electride, count as an atom's unless the density has a maximum there."], "structure": {"cell": {"a": 3.949, "c": 11.832}, "sites": [["Ba", "1a", 0, 0, 0], ["Sr", "2g", 0, 0, 0.3383], ["Zn", "1d", 0.5, 0.5, 0.5], ["Zn", "2h", 0.5, 0.5, 0.1811]], "relaxed_in": "r²SCAN", "starting_structure": "a calculated one from the Alexandria database"}, "values": {"mean_charges_e": {"Ba": 1.02, "Sr": 1.23, "Zn": -1.16}, "charges_of_unlike_sites_e": {"Zn1": -1.23, "Zn2": -1.12}, "mean_basin_volumes_Å3": {"Ba": 30.8, "Sr": 22.3, "Zn": 36.4}}, "ground_state": {"method": "r²SCAN", "program": "our DFT code", "energy_above_hull_meV_per_atom": 41, "magnetic_order": "none"}, "run_times": {"this_property": ["Our DFT code, r²SCAN single point with Bader charges (6 atoms, 486 k-points): 15 s on 4 vCPUs (AMD EPYC)."]}}